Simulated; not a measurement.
{"formula": "CeHgF6", "space_group": "Fm-3m", "property": "Bader charges", "method": {"name": "r²SCAN, with Bader's analysis of the density", "program": "our DFT code", "known_error": "In our tests on over 100 crystals, our DFT code's and VASP's mean charges of an element differed by 0.01 e in the median, and by about 0.3 e at most, in perchlorates, where our DFT code's match a calculation with all the electrons."}, "notes": ["A Bader charge is not an oxidation state: in a salt it's usually smaller, and in an alloy it also counts how the atoms share the space.", "Our own script averages the atoms' charges, and gives any maximum of the density on a bond between two like atoms of a non-metal or metalloid to those atoms.", "The values leave out spin–orbit coupling.", "The remaining notes are on the crystal's structure and ground state.", "The gap of a halide in r²SCAN is typically 25 to 35% too narrow, by our tests.", "With spin–orbit coupling a gap in r²SCAN is usually too narrow, so it needn't be nearer the real one than the gap without."], "values": {"mean_charges_e": {"Ce": 2.66, "Hg": 1.45, "F": -0.68}, "mean_basin_volumes_Å3": {"Ce": 16.0, "Hg": 18.4, "F": 17.4}}, "structure": {"cell": {"a": 8.895}, "sites": [["Ce", "4a", 0, 0, 0], ["Hg", "4b", 0.5, 0.5, 0.5], ["F", "24e", 0.2434, 0, 0]], "relaxed_in": "r²SCAN", "starting_structure": "a calculated one from the Alexandria database"}, "ground_state": {"method": "r²SCAN", "program": "our DFT code", "energy_above_hull_meV_per_atom": 81, "magnetic_order": "none"}, "notes_on_the_results": {"notes": ["The basins leave out 21% of the cell, where the density is under 0.001 electrons per bohr³.", "The remaining notes are on the crystal's structure and ground state.", "The crystal lies 81 meV per atom above another structure of this formula, one from our own calculations in space group Pmn2_1."]}, "run_times": {"this_property": ["Our DFT code, r²SCAN single point with Bader charges (8 atoms, 6×6×6 k-mesh): 15 s on 4 vCPUs (Intel Xeon)."]}}